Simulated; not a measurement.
{"formula": "BaNi2Sn2", "space_group": "C2/m", "property": "orbital make-up of the electronic states", "method": {"name": "r²SCAN, with Löwdin's projections of the states", "program": "our DFT code", "known_error": "In our tests on 61 crystals, our DFT code and VASP agreed within 0.05 eV on a centre and 1 point on a share nine times in ten, but another choice of orbitals often changes a share by 10 to 60% of itself, and typically moves a centre by 0.1 eV, or by 0.3 for an early metal's d and 0.7 for a metal's p."}, "notes": ["Our DFT code projects the states on free atoms' orbitals, made orthogonal by Löwdin's method, and our own script averages over energy, so counts and shares are approximate.", "A shell's centre is the mean energy of the middle 80% of its filled states, over all its element's atoms, and its marks are the means around their 10% and 90% points. Its count includes its share of the bonds, so a formally empty shell has one too.", "Energies are from the Fermi level, and states are counted down to −12 eV, or −17 for Ba 5p, Sn 5s and Sn 5p. A shell may have gaps between its marks, so its centre is a mean and needn't be a level. Weight in a distant band can pull a mark far out, and the centre too.", "Densities of states are of both spins, and are converged to about 5%, except beside narrow peaks and in dips. Those at the Fermi level are averaged over about 0.1 eV, so beside a steep edge they take in its tail.", "The rest of the states lies in shells that aren't named, such as most elements' outer s, or in no orbital, as between the atoms. Most metals' empty p shells aren't projected on, so their neighbours' counts and shares take in part of that weight.", "The empty d shell of Ba is projected on for the shares, and not for the counts.", "The d shell of Ba is wide enough to take in part of the neighbours' states, so its weight at the Fermi level can be too high.", "These states are calculated without spin–orbit coupling, which would split Ba 5p and Sn 5p."], "values": {"filled_shells": {"Ba 5p": {"electrons_per_atom": 6.0, "centre_eV": -13.68, "lower_mark_eV": -13.8, "upper_mark_eV": -13.2}, "Ni 3d": {"electrons_per_atom": 9.0, "centre_eV": -1.67, "lower_mark_eV": -2.8, "upper_mark_eV": -0.8}, "Sn 5s": {"electrons_per_atom": 1.6, "centre_eV": -7.46, "lower_mark_eV": -9.1, "upper_mark_eV": -3.3}, "Sn 5p": {"electrons_per_atom": 3.1, "centre_eV": -2.65, "lower_mark_eV": -5.6, "upper_mark_eV": -0.6}}, "states_at_the_fermi_level_per_eV_per_atom": 0.52, "mean_states_per_eV_per_atom_in_ranges_from_the_fermi_level": {"−1.5 to 0 eV": 1.32, "−0.3 to 0 eV": 0.58, "0 to 0.3 eV": 0.56, "0 to 1.5 eV": 0.47}, "shares_at_the_fermi_level_percent": {"Ni 3d": 41, "Sn 5p": 34, "Ba 5d": 14, "Sn 5s": 4, "the rest": 7}, "states_at_the_fermi_level_per_eV_per_atom_of_its_element": {"Ba 5d": 0.36, "Ni 3d": 0.54, "Sn 5s": 0.047, "Sn 5p": 0.45}}, "structure": {"cell": {"a": 11.752, "b": 4.399, "c": 4.729, "beta": 107.39}, "sites": [["Ba", "2a", 0, 0, 0], ["Ni", "4i", 0.2507, 0, 0.8408], ["Sn", "4i", 0.3371, 0, 0.3963]], "relaxed_in": "r²SCAN", "starting_structure": "a calculated one, made by putting other elements into a structure from the Materials Project or the Crystallography Open Database and relaxing it with the learned potential PET-OMat"}, "ground_state": {"method": "r²SCAN", "program": "our DFT code", "energy_above_hull_meV_per_atom": 30, "magnetic_order": "none"}, "notes_on_the_results": {"notes": ["Within 1.5 eV of the Fermi level the density of states, per eV and atom and averaged over about 0.1 eV, is highest (2.79) at −1.40 eV. It stays above half of that from −2.43 to −0.98 eV, which reaches beyond those 1.5 eV. Within 1.5 eV of the Fermi level it is lowest (0.29) at +1.30 eV."]}, "run_times": {"this_property": ["Our DFT code, r²SCAN single point with density of states, 2 runs (5 atoms, 648 k-points, 3,840-point k-mesh for the density of states): 29 to 40 s each on 16 vCPUs.", "Of these, the runs added for the analysis of the shells (methods run: r²SCAN) used 11 vCPU-minutes.", "Of these, the runs added for the analysis of the Fermi level (methods run: r²SCAN) used 7.7 vCPU-minutes.", "A calculation may also rest on runs that weren't added for it."]}}